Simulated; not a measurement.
{"formula": "Pb2MgTeO6", "space_group": "Fm-3m", "property": "band gap under pressure", "method": {"name": "r²SCAN, from cells of slightly less and more volume with the shape and atoms relaxed, at 0 K", "program": "dft", "known_error": "In our tests of r²SCAN on nine mostly stiff crystals without moments, the gap's dE/d ln V was on average 1.0 eV from the measured one and its dE/dP 7 meV per GPa, though a soft crystal's error per GPa can be many times that."}, "notes": ["The slopes leave out spin–orbit coupling, which can change them.", "The remaining notes are on the crystal's structure and ground state.", "The gap in r²SCAN is typically 20 to 30% too narrow, by our tests.", "With spin–orbit coupling a gap in r²SCAN is usually too narrow, so it needn't be nearer the real one than the gap without."], "caution": "Some of these results are doubtful; see the notes after them.", "values": {"gap_slope_with_pressure_meV_per_GPa": null, "gap_slope_with_log_volume_eV": null, "least_direct_gap_slope_with_log_volume_eV": -7.44, "hydrostatic_bulk_modulus_GPa": 138}, "structure": {"cell": {"a": 7.985}, "sites": [["Pb", "8c", 0.25, 0.25, 0.25], ["Mg", "4a", 0, 0, 0], ["Te", "4b", 0.5, 0.5, 0.5], ["O", "24e", 0.2595, 0, 0]], "relaxed_in": "r²SCAN", "starting_structure": "a measured one from the Crystallography Open Database"}, "ground_state": {"method": "r²SCAN", "program": "dft", "energy_above_hull_meV_per_atom": 6, "band_gap_eV": 3.36, "band_gap_with_spin_orbit_eV": 3.19, "magnetic_order": "none"}, "notes_on_the_results": {"notes": ["With 2% less and more volume (steps of 0.02 in ln V), and the shape and atoms relaxed, the pressure changes by +2.89 and −2.63 GPa, which is a bulk modulus of 138 GPa.", "The r²SCAN gap changes by +78 meV when squeezed and by −93 meV when stretched. Those make no single slope. The squeezed side alone gives a dE/d ln V of −3.89 eV and the stretched side −4.65, and neither counts as a result.", "The least direct gap changes by +152 meV when squeezed and by −146 meV when stretched, so its dE/d ln V is −7.44 eV and its dE/dP is 53.9 meV per GPa."]}, "run_times": {"this_property": ["r²SCAN relaxation in a fixed cell, 3 runs (10 atoms, 7×7×7 k-mesh): from 8 s (1 step) to 13 s (3 steps) on 4 vCPUs (AMD EPYC), summing to 33 s.", "r²SCAN single point with band energies, 3 runs (10 atoms, 4×4×4 k-mesh, bands at 23 k-points): 7 to 8 s each on 4 vCPUs (AMD EPYC), summing to 22 s.", "Together these used 3.7 vCPU-minutes."]}}